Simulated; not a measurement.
{"formula": "CaGaN", "space_group": "P4/nmm", "property": "dilute substitutional solute", "of": {"solute": "Al"}, "method": {"name": "r²SCAN supercell, relaxed in a fixed cell and corrected for its strain", "program": "dft", "known_error": "In pure non-magnetic metals, plain r²SCAN missed 22 measured heats of solution by 0.13 eV on average and up to 0.5, 32 changes of volume by 0.6 Å³ and up to 3.8, with transition metals' the worst, and 18 bindings with a vacancy by 0.07 eV and up to 0.2, and all three heats at saturation were 0.3 to 0.7 eV too high; no compound was checked."}, "notes": ["One atom of Al took the place of one of Ga or Ca or N in a supercell of 48 atoms that repeats every 10.1 Å, and the atoms were relaxed in the fixed cell. Each of three unlike sites was calculated."], "caution": "Some of these results are doubtful; see the notes after them.", "values": {"replaces": "Ga", "heat_of_solution_from_its_element_eV": -0.76, "chemical_potential_of_the_replaced_atom_for_that_heat_from_its_element_eV": -0.5, "heat_of_solution_at_saturation_eV": 1.5, "change_of_volume_Å3_per_solute_atom": 0.6}, "structure": {"origin_choice": 2, "cell": {"a": 3.562, "c": 7.503}, "sites": [["Ca", "2c", 0.25, 0.25, 0.1488], ["Ga", "2c", 0.25, 0.25, 0.5822], ["N", "2c", 0.25, 0.25, 0.8276]], "relaxed_in": "r²SCAN", "starting_structure": "a measured one from the Crystallography Open Database"}, "ground_state": {"method": "r²SCAN", "program": "dft", "energy_above_hull_meV_per_atom": 0, "magnetic_order": "none"}, "notes_on_the_results": {"notes": ["Its heat of solution on Ga is −0.76 eV, counted from fcc Al (space group Fm-3m), so dissolving it gives off heat. That is for the growth of the host that favours the solute most, with a chemical potential, counted from the element at 0 K, of −0.50 eV for Ga, in equilibrium with solid Ca₃GaN₃ from the Materials Project. The heat would be −0.24 eV on Ca and 4.24 eV on N, in the growth that favours each. So those differences needn't be site preferences. The Al prefers the site of Ga to that of Ca by 0.99 eV where the host is grown poorest in Ga, the site of Ga to that of Ca by 0.28 eV where it is poorest in Ca, and the site of Ga to that of Ca by 0.91 eV where it is poorest in N. At saturation the heat on Ga is 1.50 eV, with chemical potentials, counted from the elements at 0 K, of −2.12 eV for Al and −0.36 eV for Ga, in equilibrium with solid CaGa₂ from the Materials Project and solid Ca₃Al₂N₄ from the Materials Project. The higher the heat at saturation, the less dissolves.", "With the Al on Ga, relaxing moves the nearest atom, N, by 0.02 Å inwards. The Al ends 0.04 Å off the site, and as nearest neighbours has 1 N at 1.78 Å. By the cell's stress and the host's bulk modulus, each atom of Al would swell the crystal by 0.6 Å³, or 4% of a mean atom's volume. This state has no moments, and no run started with one on the solute.", "On Ca the Al would change the volume by −9.5 Å³, ends 0.52 Å off the site, and has 4 N at 1.96 to 2.03 Å. On N it would change the volume by +22.2 Å³, and has 1 Ga at 2.29 Å.", "No site between the atoms was calculated. Each cell was relaxed again after the Al had been pushed 0.3 Å off its place, so that no symmetry could hold it. That lowered the cell's energy by 0.21 eV for the lone Al on Ca, and the results above are for that form. A lower form may still have been missed. Zero-point motion and the entropy of vibrations are left out."]}, "run_times": {"this_property": ["Choice of a supercell: 4 s on 16 vCPUs (AMD EPYC).", "r²SCAN single point, 3 runs (6 atoms, 1,600 k-points): 12 to 13 s each on 4 vCPUs (AMD EPYC), summing to 37 s.", "r²SCAN single point, 4 runs (48 atoms, 200 k-points): 45 s to 3.7 min each on 16 vCPUs (AMD EPYC), summing to 6.2 min.", "r²SCAN relaxation in a fixed cell, 10 runs (48 atoms, 3×3×3 k-mesh): from 13 s (4 steps) to 59 s (7 steps) on 16 vCPUs (AMD EPYC), summing to 5.8 min.", "Together these used 3.2 vCPU-hours.", "Its runs, timed or not, include those on the perfect crystal, but not any shared ones behind its elements' energies and its competing phases."]}}